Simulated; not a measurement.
{"material": "amorphous Si₆₄Al₂₁Ta₁₅ oxynitride with 38% N", "family": "silicate, aluminate and oxynitride glasses", "design": {"Al": 21, "Mg": 0, "Sr": 0, "La": 0, "Y": 0, "Sc": 0, "Ta": 15, "Ti": 0, "nitrogen": 38}, "nominal_atomic_percent": {"Si": 24.1, "Al": 7.91, "Ta": 5.65, "O": 38.65, "N": 23.69}, "method": "A learned potential (a NEP fitted to r²SCAN) cooled 16 melts of about 401 atoms from 3939 K at 7 K/ps in LAMMPS. Anions were kept from pairing in the melts, and any percentage of N in the name is of the anions. The densities and neighbours are the potential's, at 300 K, over the 16 that stayed amorphous. The mean coordination counts the anions around a cation, which lie within 2.4 Å of Al, 2.1 Å of Si and 2.6 Å of Ta, or 0.1 Å more for nitrogen. The neighbours are counted in the same way. The rest are means over small cells, which the potential quenched faster. r²SCAN in the DFT code relaxed the atoms without spin, in a cell whose volume the potential had set, and HSE06 was run on the result. A gap lies between a cell's highest filled and lowest empty levels at Γ, so tail and defect states count. The formation energy is from the elements' crystals and O₂ and N₂ molecules, with no correction. The quench is many orders of magnitude faster than any real melt's, and the glass has no hydrogen or pores, so a deposited film may be denser or lighter. This composition may crystallise, unmix or lose nitrogen when it is really melted.", "check_against_measurements": {"summary": "This method's density was compared with 56 measurements on bulk silicate, aluminate and oxynitride glasses, of which 23 were new after the potential's last refit. It was 4% low on average and 11% low at worst, in the only glass with Ta, and a change between two glasses was off by 3.7% (root mean square). Only one glass had Ti, and every one with nitrogen also had Mg, Sr, Sc, Y or La. The number density is the same quantity over the known mean mass, so it has the same errors. No deposited film was compared, and nor was any gap, formation energy or coordination number.", "properties": {"density": {"bar": "met", "least_change_taken_as_resolved": "8%"}, "number density": {"bar": "met", "least_change_taken_as_resolved": "8%"}}}, "density_g_per_cm3": {"mean": 3.686, "standard_error": 0.016}, "atoms_per_nm3": {"mean": 77.559, "standard_error": 0.332}, "mean_coordination": {"mean": 4.208, "standard_error": 0.007}, "formation_energy_ev_per_atom": {"mean": -2.136, "standard_error": 0.009}, "r2scan_gap_ev": {"mean": 2.546, "standard_error": 0.171}, "hse06_gap_ev": {"mean": 3.481, "standard_error": 0.186}, "each_glass_density_g_per_cm3": [3.65, 3.723, 3.603, 3.649, 3.668, 3.697, 3.603, 3.752, 3.809, 3.614, 3.726, 3.643, 3.775, 3.633, 3.691, 3.738], "neighbours": {"Al": {"O": {"number": 2.655, "distance_angstrom": 1.822}, "N": {"number": 1.55, "distance_angstrom": 1.902}}, "Si": {"O": {"number": 2.127, "distance_angstrom": 1.642}, "N": {"number": 1.874, "distance_angstrom": 1.732}}, "Ta": {"O": {"number": 2.53, "distance_angstrom": 2.011}, "N": {"number": 2.566, "distance_angstrom": 2.033}}}, "small_cells": {"asked": 6, "relaxed": 6, "with_hse06": 6, "whose_relaxation_ended_early": 0, "with_crystalline_order": 0}, "run_times": ["a learned potential's quench at 7 K/ps in LAMMPS, 4 melts to a run, 4 runs (398 to 404 atoms): 4,246 to 4,411 s each on 4 vCPUs (AMD EPYC).", "a learned potential's quench of 6 small cells in LAMMPS (80 atoms): 305 s on 4 vCPUs (AMD EPYC).", "r²SCAN relaxation, 6 runs (77 to 82 atoms): 25 to 61 s each on 16 vCPUs (AMD EPYC, Intel Xeon).", "r²SCAN single point, 6 runs (77 to 82 atoms): 7 to 12 s each on 16 vCPUs (AMD EPYC, Intel Xeon).", "HSE06 single point, 6 runs (77 to 82 atoms): 13 to 21 s each on 16 vCPUs (AMD EPYC, Intel Xeon)."]}